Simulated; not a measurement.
{"formula": "Ti2Sn3O10", "space_group": "Cmm2", "property": "Bader charges", "method": {"name": "r²SCAN, with Bader's analysis of the density", "program": "our DFT code", "known_error": "In our tests on over 100 crystals, our DFT code's and VASP's mean charges of an element differed by 0.01 e in the median, and by about 0.3 e at most, in perchlorates, where our DFT code's match a calculation with all the electrons."}, "notes": ["Sites are numbered by element in the order of the structure's list, and are given only where an element's atoms differ by 0.05 e or more.", "A Bader charge is not an oxidation state: in a salt it's usually smaller, and in an alloy it also counts how the atoms share the space.", "Our own script averages the atoms' charges, and gives any maximum of the density on a bond between two like atoms of a non-metal or metalloid to those atoms.", "The values leave out spin–orbit coupling.", "The remaining notes are on the crystal's structure and ground state.", "The gap in r²SCAN is typically 20 to 30% too narrow, by our tests."], "structure": {"cell": {"a": 6.634, "b": 6.643, "c": 15.552}, "sites": [["Ti", "2a", 0, 0, 0], ["Ti", "2a", 0, 0, 0.1942], ["Ti", "2a", 0, 0, 0.5923], ["Ti", "2b", 0, 0.5, 0.4989], ["Sn", "2a", 0, 0, 0.3975], ["Sn", "2a", 0, 0, 0.7962], ["Sn", "2b", 0, 0.5, 0.0977], ["Sn", "2b", 0, 0.5, 0.2973], ["Sn", "2b", 0, 0.5, 0.692], ["Sn", "2b", 0, 0.5, 0.8984], ["O", "4d", 0.297, 0, 0.1965], ["O", "4d", 0.2971, 0, 0.9987], ["O", "4d", 0.3008, 0, 0.5899], ["O", "4d", 0.3058, 0, 0.7954], ["O", "4d", 0.3085, 0, 0.4012], ["O", "4e", 0, 0.1869, 0.0973], ["O", "4e", 0, 0.1912, 0.2928], ["O", "4e", 0, 0.191, 0.6906], ["O", "4e", 0, 0.1909, 0.9018], ["O", "4e", 0, 0.1989, 0.5008]], "relaxed_in": "r²SCAN", "starting_structure": "a calculated one from the Materials Project"}, "values": {"mean_charges_e": {"Ti": 2.4, "Sn": 2.62, "O": -1.27}, "charges_of_unlike_sites_e": {"O1": -1.27, "O2": -1.27, "O3": -1.23, "O4": -1.31, "O5": -1.28, "O6": -1.23, "O7": -1.28, "O8": -1.28, "O9": -1.28, "O10": -1.23}, "mean_basin_volumes_Å3": {"Ti": 6.9, "Sn": 9.8, "O": 12.8}}, "ground_state": {"method": "r²SCAN", "program": "our DFT code", "energy_above_hull_meV_per_atom": 32, "magnetic_order": "none"}, "run_times": {"this_property": ["Our DFT code, r²SCAN single point with Bader charges (30 atoms, 120 k-points): 21 s on 16 vCPUs (AMD EPYC)."]}}